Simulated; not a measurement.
{"formula": "Ca2AgGe", "space_group": "P4/mmm", "property": "optical response and colour of a metal", "method": {"name": "r²SCAN", "program": "dft", "known_error": "In our tests on 21 metals, its reflectance near 633 nm missed the measured one by 4 percentage points in the median, but by 19 to 28 in copper, TiN and AuAl₂, and in an earlier test by 38 in VN."}, "notes": ["The spectrum is that of independent particles, without local fields or spin–orbit coupling. The free electrons' damping isn't calculated, but taken as 0.1 eV. The transitions between bands are smeared by 0.1 eV, and their lifetimes, which would smooth peaks and dips, are left out.", "A reflectance is a flat surface's at normal incidence, and the colour is that of its mirror reflection in daylight. They and ε are means over polarisations. The film is free-standing and has that mean ε, and the sunlight is AM1.5G. The sphere is far smaller than the wavelength, and a value for a range is a mean over photon energy.", "r²SCAN puts the filled d bands of Ag too high, so any transitions from them begin too low, in a true metal by some tenths of an eV.", "The lowest plasmon is taken as the first energy at which ε₁ rises through zero with an ε₂ under 2, or under 5 if that zero is sharp. The strongest peak of energy loss can lie far higher. Over 8 eV ε₁ often grazes zero, so the plasmon can be many eV wide, and another zero could have counted. Its energy hasn't been tested against measurement."], "caution": "The crystal's structure or ground state is in some doubt; see the notes after the results.", "structure": {"cell": {"a": 3.559, "c": 7.641}, "sites": [["Ca", "2g", 0, 0, 0.2594], ["Ag", "1c", 0.5, 0.5, 0], ["Ge", "1d", 0.5, 0.5, 0.5]], "relaxed_in": "r²SCAN", "starting_structure": "a calculated one from the Alexandria database"}, "values": {"unscreened_plasma_energy_of_free_electrons_eV": 5.22, "least_unscreened_plasma_energy_over_polarisations_eV": 2.58, "polarisation_of_plasmon_and_onset": "across c", "lowest_plasmon_eV": 11.4, "interband_onset_eV": null, "reflectance_percent": {"450 nm": 48, "550 nm": 65, "633 nm": 65, "650 nm": 66}, "permittivity_at_633_nm": {"ε1": -4.5, "ε2": 12}, "interband_ε2": {"0.5 eV": 61, "0.75 eV": 32, "1 eV": 16, "1.25 eV": 16, "1.5 eV": 12, "2 eV": 12, "3 eV": 6.7, "5 eV": 4.3}, "plasmonic_quality_−ε1/ε2_at_633_nm": 0.36, "colour_CIELAB": {"L*": 84, "a*": -3, "b*": 14, "C*": 15}, "sunlight_absorbed_by_an_opaque_piece_percent": 31, "daylight_through_a_10_nm_film_percent": 36, "width_of_hyperbolic_range_eV": 0.4, "absorption_of_a_small_sphere_in_water_um2_per_um3": {"400 to 700 nm": 34, "700 to 1350 nm": 3.3}, "mean_interband_ε2_from_800_to_2500_nm": 25}, "ground_state": {"method": "r²SCAN", "program": "dft", "energy_above_hull_meV_per_atom": 107, "magnetic_order": "none"}, "notes_on_the_results": {"notes": ["The free electrons' plasma energy is 5.22 eV (6.1 across c and 2.6 along c). The plasmon is given for light polarised across c, where the crystal conducts best. That polarisation's ε₁ first rises through zero at 4.17 eV, but with an ε₂ of 4.4 that is too damped to count as a plasmon. With such a loss a zero counts only if its width is under a fifth of its energy, and this one's width is 1.96 eV. The lowest zero that is sharp, or has little loss, is the plasmon at 11.40 eV.", "Up to 8 eV, the mean ε₂ of the transitions between bands has a local peak of 61 at 0.5 eV. For light polarised across c, the ε₂ of the transitions between bands is already over 1 at 0.3 eV, the lowest energy that is looked at, so no onset is given. A clear window, in which it stays under 1 just above the plasmon, is looked for only where the plasmon lies under 5 eV.", "At 633 nm, by axis, ε is −8.2 + 6.1i across c and 3.0 + 25i along c. Depending on the polarisation, it reflects 70% across c and 56% along c, a contrast of 14 points.", "The absorption of a small sphere of it in water has no strong, clear peak between 0.5 and 5 eV, but rises to 86 μm² per μm³ by 5 eV. The sphere's plasmon needs ε₁ near −3.5 and a small ε₂.", "From 0.67 eV to 1.07 eV the crystal is hyperbolic: ε₁ is negative for one polarisation and positive for another, and in both larger in size than ε₂. The loss matters least at 0.88 eV, where ε is −71 + 29i across c and 24 + 11i along c. Its lower end is set by the positive ε₁, and just beyond it ε is 11 + 11i along c. Its upper end is set by the positive ε₁, and just beyond it ε is 30 + 30i along c.", "The remaining notes are on the crystal's structure and ground state.", "Another structure of this formula, one from the Materials Project in space group Fm-3m, lies 60 meV per atom below the crystal."]}, "run_times": {"this_property": ["r²SCAN single point with independent-particle optics (4 atoms, 576 k-points, 66 bands, k·p interpolation between the k-points): 41 s on 4 vCPUs (Intel Xeon)."]}}